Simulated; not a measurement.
{"compound": "CH3BCl5NSi", "formula": "CH3BCl5NSi", "g_per_mol": 245.2, "smiles": "CN(B(Cl)Cl)[Si](Cl)(Cl)Cl", "crystal": "The start is a measured structure (at 100 K, Weinmann et al., 2008, doi:10.1039/b716144a; COD 7201801). As it's used here, it's in P2_1/m and is made of molecules, with 2 CH3BCl5NSi in a primitive cell.", "method": "Plane-wave PAW DFT in VASP 6.6.1, at 520 eV, without spin–orbit coupling. rev-vdW-DF2 relaxed the crystal, with its cell and in its starting symmetry unless a mode at Γ proved clearly unstable, and the free molecule. r²SCAN-D4, r²SCAN+rVV10 and, in all but the dearest crystals, PBE0-D4 are single points on those structures. The compound is taken to stay this crystal and to evaporate whole: melting, other crystal forms, the loss of a ligand and decomposition weren't calculated, so a value doesn't show that it can be sublimed. Each molecule is in a cube that keeps it over 9 Å from its images, with a dipole correction. The crystal's k-mesh is 3×2×2 for its energies, in a primitive cell of 6.8×7.1×8.9 Å. PBE0's exact exchange is cut off at 7 Å in both phases. No larger or smaller molecule was tried in the vapour. Every method shares rev-vdW-DF2's harmonic vibrations. The crystal has no thermal expansion or disorder, which overstates the entropy of sublimation and the pressure. The gas is ideal, with one conformer and any mirror image. Above its melting point the real pressure is the liquid's, which is lower. The vibrations come from finite differences, of 0.015 Å in the gas and 0.015 Å in the crystal, in a cell of 96 atoms at one k-point, with Phonopy and no dipole–dipole correction. Imaginary modes count as real, and none as under 8 cm⁻¹. By our own approximation, each group that can turn has a weak further spring, so that its entropy tends to a free rotor's and doesn't grow without limit.", "known_errors": ["In a check against measurements, rev-vdW-DF2 met our marks for enthalpies and temperatures, but missed our mark for changes between like compounds. They're mostly halides, carbonyls, cyclopentadienyls and β-diketonates, with no amide or alkoxide. Some vibrations, single points and gases' shapes were redone after its first scores.", "On 69 measured crystals the enthalpy's mean error was 13% in rev-vdW-DF2, 13% in r²SCAN-D4, 19% in r²SCAN+rVV10 and 11% in PBE0-D4, with biases of +8%, +3%, +17% and +3%. Part of that is the measurements', as two of one compound differ by 13% on average, in the 39 that have several. In rev-vdW-DF2 the change between 92 like pairs was off by 14 kJ/mol (81% of its mean size), with the right sign in 40 of the 53 changes of 10 kJ/mol or more.", "On 29, the kelvins at which a measured pressure is reached were off by 8%, 12%, 8% and 12%, in that order of methods, and the pressures by a mean 1.0, 1.6, 1.0 and 1.7 powers of ten. For the 16 metal-organics, hypothetical packings included, log10 of the calculated pressure over the measured one averaged +1.2, +1.9, +0.1 and +2.4, and 9 M(acac)3's entropies of sublimation were 12 to 20% too high, which r²SCAN+rVV10's high enthalpies offset.", "Hypothetical packings were off by 24% in 25 enthalpies and 15% in 6 temperatures, in rev-vdW-DF2. The worst temperature, ZrBr4's, was off by -44%.", "A second DFT program, our DFT code, repeated 44 early crystals' static energies on the same structures. It differed by a mean 1.5% in r²SCAN+rVV10, but was always lower in rev-vdW-DF2: by 4 to 7% for compounds with carbon, and by up to 18% for halides.", "In small crystals, 680 eV (six tested) or finer grids (five) moved the static energies by 0.6% at most. Another 3 Å on the least vacuum and the mesh's least repeat (eleven) moved them by up to 0.3%, or 2% in SbI3. A larger cell for the vibrations moved six crystals' entropies by up to 1.6%, and their lowest optical modes by up to 7%, but in 39 whose first cell had forces of over 0.04 eV/Å it moved the entropy by up to 6%, and in 17 of those a low mode by 10 to 58%. ", "For a random 30 early molecules of over 35 atoms, a longer search of the gas's shapes, from another seed, gained at most 0.6 kJ/mol (0.3% of the static energy). "], "spin": {"net_unpaired_electrons": "0", "about": "No other spin of the crystal's own molecule was calculated."}, "sublimation": [{"change": "CH3BCl5NSi, crystal → CH3BCl5NSi, gas", "static_energy_kJ_per_mol": {"rev-vdW-DF2": 82.9, "r²SCAN-D4": 72.4, "r²SCAN+rVV10": 81.9, "PBE0-D4": 78.7, "range": "10.5 kJ/mol, 13% of their mean size"}, "enthalpy_at_298_K_kJ_per_mol": {"rev-vdW-DF2": 78.1, "r²SCAN-D4": 67.6, "r²SCAN+rVV10": 77.1, "PBE0-D4": 74.0, "range": "10.5 kJ/mol, 14% of their mean size"}, "entropy_at_298_K_and_1_bar_J_per_mol_K": 196, "zero_point_change_kJ_per_mol": -1.9}], "vapour_pressure_over_the_crystal": {"°C": [0, 25, 50, 100], "log10_Pa": {"r²SCAN-D4": [2.3, 3.4, 5.7], "r²SCAN+rVV10": [0.5, 1.7, 2.8, 4.4], "PBE0-D4": [1.1, 2.3, 3.3, 4.9]}, "K_at_which_it_is_133_Pa_(1_Torr)": {"rev-vdW-DF2": 311, "r²SCAN-D4": 270, "r²SCAN+rVV10": 307, "PBE0-D4": 295, "range": "41 K, 14% of their mean size"}}, "parts_of_the_first_static_energy_kJ_per_mol": {"parting_the_rigid_molecules_in_rev-vdW-DF2": 84.8, "their_relaxing_in_the_gas_in_rev-vdW-DF2": -2.0, "the_D4_term_of_r²SCAN-D4": 45.6, "the_D4_term_of_PBE0-D4": 87.0}, "in_rev-vdW-DF2": {"mean_bonds_Å": {"measured": {"B–Cl": 1.761, "Si–Cl": 2.022, "B–N": 1.402, "Si–N": 1.723}, "relaxed_crystal": {"B–Cl": 1.77, "Si–Cl": 2.045, "B–N": 1.415, "Si–N": 1.74}, "gas": {"B–Cl": 1.766, "Si–Cl": 2.041, "B–N": 1.416, "Si–N": 1.751}}, "crystal": {"density_g_per_cm3": 1.894, "short_contacts_between_molecules_Å": {"Cl···B": 3.4, "Cl···Cl": 3.45, "Cl···H": 2.92}, "lowest_optical_modes_at_Γ_cm-1": "32 34 37 43 52 53 57 59 64 73 80 85", "space_group": "P2_1/m", "hall_symbol": "-P 2yb", "cell_Å_and_degrees": [7.124, 6.801, 8.907, 90.0, 94.898, 90.0], "fractional_sites": "Cl 0.1681 0.7500 0.9849; Cl 0.5829 0.7500 0.9368; Cl 0.3983 0.7500 0.5653; Cl 0.1136 0.5051 0.3235; Si 0.2796 0.7500 0.3476; N 0.4528 0.7500 0.2211; C 0.6564 0.7500 0.2754; B 0.4043 0.7500 0.0638; H 0.6746 0.7500 0.3989; H 0.7249 0.6184 0.2338"}, "gas": {"CH3BCl5NSi": {"search": "The learned potential OrbMol-v2 relaxed 16 shaken starts, with any groups turned, and no other isomer tried. DFT relaxed the shape that it has in the crystal's start, and the potential's lowest. The second ended lower, by 1.5 kJ/mol.", "dipole_D": 1.91, "symmetry_within_0.3_Å": {"symmetry_number": 1}, "lowest_modes_cm-1": "38 44 107 120 127 145 177 185 192 265 292 319", "structure_Å": "Cl -0.954 2.339 2.316; Cl 1.616 1.170 1.281; Cl 1.040 -2.132 0.278; Cl 1.177 0.243 -2.064; Cl -1.440 -1.731 -1.839; Si -0.032 -0.731 -0.743; N -0.864 0.375 0.330; C -2.347 0.405 0.273; B -0.148 1.212 1.220; H -2.765 -0.581 0.521; H -2.717 1.139 0.996; H -2.692 0.689 -0.731"}}}, "run_times": ["r²SCAN single point on a molecule, to choose its spin, in VASP (12 atoms): 39 s on 16 vCPUs (AMD EPYC).", "rev-vdW-DF2 relaxation of a crystal and its cell in VASP (24 atoms): 153 s on 16 vCPUs (AMD EPYC).", "rev-vdW-DF2 force constants of a crystal by finite differences in VASP (96 atoms): 2,547 s on 16 vCPUs (AMD EPYC).", "phonons and free energies from the force constants, in Phonopy (24 atoms): 2 s on 4 vCPUs (AMD EPYC).", "single points on a crystal, up to r²SCAN+rVV10, in VASP (24 atoms): 74 s on 16 vCPUs (AMD EPYC).", "single points on a crystal, up to PBE0, in VASP (24 atoms): 375 s on 16 vCPUs (AMD EPYC).", "rev-vdW-DF2 single point on a molecule in its crystal's shape, in VASP (12 atoms): 73 s on 16 vCPUs (AMD EPYC).", "a search of a molecule's shapes, with the learned potential OrbMol-v2 (12 atoms): 17 s on 8 vCPUs (Intel Xeon).", "rev-vdW-DF2 relaxation of a molecule in VASP, 2 runs (12 atoms): 311 to 331 s each on 16 vCPUs (AMD EPYC).", "rev-vdW-DF2 force constants of a molecule by finite differences in VASP (12 atoms): 1,254 s on 16 vCPUs (AMD EPYC).", "single points on a molecule, up to r²SCAN+rVV10, in VASP (12 atoms): 183 s on 16 vCPUs (AMD EPYC).", "single points on a molecule, up to PBE0, in VASP (12 atoms): 84 s on 16 vCPUs (AMD EPYC)."]}